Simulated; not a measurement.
{"fragment": "W(C2H5)Cl4", "formula": "WC2H5Cl4", "face": "W(110)", "about": "Part of a network of reactions for the thermal atomic layer deposition of W on itself. The slab was cut from the crystal at rev-vdW-DF2's lattice (a = 3.172 Å), and is 6.7 Å thick, with its lowest 50% of atoms held. In rev-vdW-DF2's tests of this slab with Cl, CO and an adatom, a finer k-mesh than the energies' moved an energy of adsorption by up to 0.04 eV (2.1%), a wider cell (where the site was the same) by 0.010 eV (0.5%), and more held layers by 0.02 eV (0.8%), where the percentages are of those energies' mean size.", "method": "Plane-wave PAW DFT. rev-vdW-DF2 made the structures and vibrations, from starts that learned potentials proposed, and r²SCAN+rVV10, optB88-vdW and RPBE are single points on those structures. optB88-vdW is close kin to rev-vdW-DF2, so their agreement shows little, and RPBE has no dispersion, so it binds large fragments too weakly. A star marks what is adsorbed. Each fragment is alone in its cell on a clean face, where a film that grows is crowded and rough. Energies are electronic, with no zero-point energy unless they say so. The slab is W64, with its lowest 32 atoms held, in a cell of 1.14 nm² by 25 Å, with a dipole correction. Its k-mesh is 3×3 for structures and 3×3 for energies, which are extrapolated from a Gaussian smearing of 0.2 eV. Each energy had a search for lower electronic states. rev-vdW-DF2's also tested for a magnet, and the other methods have spin only where it found one. Free molecules and solids were relaxed in rev-vdW-DF2 too, in cells and meshes of their own, and each method has one cutoff for them and the slab. Atoms count as bonded within 1.22 times the sum of their covalent radii plus 0.1 Å, and hollows of different stacking aren't told apart. Wavenumbers are with the slab held still, so by the reduced mass the stretch of a bond to one of its atoms is too low, by up to about half where that atom is much the lighter.", "search": "The learned potential PET-MAD relaxed 112 starts, which were made by docking it at random sites. It then tried 96 changes to the lowest. Another learned potential relaxed 144 more starts. DFT relaxed 5 of the proposed structures.", "known_errors": ["Against 9 binding energies of H, O and small molecules on Ru, Rh and Ir, derived from measurements, the mean absolute error was 0.33 eV (29% of the mean size) in rev-vdW-DF2, 0.49 (43%) in r²SCAN+rVV10, 0.33 (29%) in optB88-vdW and 0.29 (25%) in RPBE. In rev-vdW-DF2, all of them were too strong. RPBE's error is mostly that of NH₃ and two alkanes, which it binds too weakly or not at all. In rev-vdW-DF2, 7 differences between them of over 0.2 eV (0.61 on average) were 25% off, and 100% had the right sign. So rev-vdW-DF2 missed our pass mark (0.2 eV and 25%, with differences under 50% off and 85% right in sign). Trends between faces are barely tested. No measured case had a halogen, a precursor or a large ligand, or was on Mo or a compound.", "In all 26 whole reactions that were checked against tabulated enthalpies (of metal halides, carbonyls and RuO₄), all four methods put the way from the gaseous precursor to the film too far uphill, by a mean 1.6 to 1.9 eV a molecule (47% to 57% of the mean size). Their spread doesn't show this error, and how it's shared among the steps is unknown.", "A random 75 early fragments were searched again, about three times as hard and from another seed. In rev-vdW-DF2 that found a state over 0.1 eV lower (3% of a mean formation energy) in 6 of them, by at most 0.8 eV. The larger ones among them had had about 50 to 65 starts on PET-MAD, where later ones have 112."], "first_starts_that_became_something_else_on_PET-MAD": {"W(C2H5)Cl3* + Cl*": 61, "W(C2H5)Cl2* + 2 Cl*": 13, "W(C2H5)Cl* + 3 Cl*": 7, "W(CH3CH)Cl* + 3 Cl* + H*": 1, "others": 1}, "formation_energy_eV": {"reaction": "W(solid) + 2 CH4(g) + 4 HCl(g) → W(C2H5)Cl4* + 3.5 H2(g)", "rev-vdW-DF2": -4.24, "r²SCAN+rVV10": -4.57, "optB88-vdW": -4.45, "RPBE": -1.73, "range": "2.84 eV, 76% of their mean size (0.33 eV without RPBE)", "signs": "agree"}, "in_rev-vdW-DF2": {"bonded": "W to 4 W; Cl to 2 W; Cl to 1 W (×3)", "bonds_to_the_slab_Å": {"W1–W(s)": [2.62, 2.81, 3.0, 3.07], "Cl9–W(s)": [2.57, 2.59], "Cl10–W(s)": [2.47], "Cl11–W(s)": [2.46], "Cl12–W(s)": [2.49]}, "own_bonds_Å": {"W1–C2": 2.23, "C2–C5": 1.53, "W1–Cl9": 2.66, "W1–Cl10": 2.42, "W1–Cl11": 2.46, "W1–Cl12": 2.42}, "bader_charge_e": -1.34, "bader_charges_e": {"W1": 1.17, "C2": -0.29, "C5": 0.04, "Cl9": -0.57, "Cl10": -0.54, "Cl11": -0.55, "Cl12": -0.53}, "work_function_eV": {"clean": 5.02, "with_it": 4.91}, "d_band_centre_of_the_bonded_atoms_when_clean_eV": 0.0, "largest_move_of_a_slab_atom_Å": 0.14, "wavenumbers_cm-1": "43 56 69 75 103 112 129 137 151 158 178 200 223 225 237 248 264 275 284 295 439 650 896 939 987 1149 1215 1358 1401 1443 1447 2903 2919 2957 2974 2998", "poses_and_their_eV_above_it_on_the_structures_mesh": [["W to 4 W; Cl to 2 W; Cl to 1 W (×3)", 0.0], ["W to 4 W; Cl to 1 W (×3); Cl to 2 W", 0.03]], "structure_Å": "W1 0.00 0.00 2.18; C2 0.25 0.39 4.36; H3 1.31 0.18 4.62; H4 0.12 1.48 4.46; C5 -0.67 -0.34 5.33; H6 -0.48 -0.03 6.37; H7 -0.52 -1.43 5.29; H8 -1.73 -0.15 5.12; Cl9 2.09 1.64 2.14; Cl10 1.82 -1.56 2.54; Cl11 -1.98 1.39 2.57; Cl12 -1.55 -1.83 2.52; W(s) 0.74 1.23 -0.01; W(s) 1.59 -1.44 0.08; W(s) -1.97 1.15 0.12; W(s) -1.15 -1.48 0.09; W(s) 3.51 1.15 0.04"}, "doubts": ["Some of these results are doubtful; see the notes after them."], "notes_on_the_results": {"doubts": ["In DFT 1 of its 5 starts didn't stay whole, and the lowest of those became WCl3* + C2H5* + Cl*, so this minimum may be a high and short-lived one, whose energy is no guide to how strongly the face binds it."]}, "run_times": ["a search for a fragment's poses with the learned potential PET-MAD (76 atoms): 592 s on 16 vCPUs (AMD EPYC).", "relaxations with a learned potential, and not DFT (76 atoms): 25 s on one shared H100.", "rev-vdW-DF2 relaxation of a slab, 6 runs (64 to 76 atoms): 78 to 1,225 s each on 16 vCPUs (AMD EPYC, Intel Xeon).", "rev-vdW-DF2 single point on a slab, with a search for lower electronic states, 3 runs (64 to 76 atoms): 122 to 322 s each on 16 vCPUs (AMD EPYC, Intel Xeon).", "r²SCAN+rVV10 single point on a slab, with a search for lower electronic states, 2 runs (64 to 76 atoms): 151 to 205 s each on 16 vCPUs (AMD EPYC).", "optB88-vdW single point on a slab, with a search for lower electronic states, 2 runs (64 to 76 atoms): 45 to 133 s each on 16 vCPUs (AMD EPYC, Intel Xeon).", "RPBE single point on a slab, with a search for lower electronic states, 2 runs (64 to 76 atoms): 29 to 79 s each on 16 vCPUs (AMD EPYC).", "rev-vdW-DF2 force constants of an adsorbate by finite differences in the DFT code, 2 runs (76 atoms): 3,314 to 4,342 s each on 16 vCPUs (Intel Xeon)."]}